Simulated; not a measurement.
{"formula": "Y2Rh5Sb2", "space_group": "P4/mmm", "property": "electric field gradients and quadrupole couplings", "method": {"name": "r²SCAN", "program": "dft", "known_error": "In our tests on 74 crystals, 83 quadrupole couplings of various elements lay typically 10% from the measured ones, and within 25% four times in five, though small ones can be far off."}, "notes": ["The gradients are for atoms at rest. Vzz is the tensor's principal value of largest size. A coupling is the size of eQVzz/h, for the isotope's tabulated quadrupole moment Q (Stone, IAEA, INDC(NDS)-0833, 2021). A site's number counts its element's sites in the structure's order.", "Spin–orbit coupling is left out, which can move the gradients at and beside Sb. In our tests it moved some heavy elements' by next to nothing, and Bi's in Bi₂Se₃ by over half."], "caution": "Some of these results are doubtful; see the notes after them.", "structure": {"cell": {"a": 4.337, "c": 9.104}, "sites": [["Y", "1a", 0, 0, 0], ["Y", "1b", 0, 0, 0.5], ["Rh", "1c", 0.5, 0.5, 0], ["Rh", "4i", 0, 0.5, 0.2096], ["Sb", "2h", 0.5, 0.5, 0.3457]], "relaxed_in": "r²SCAN", "starting_structure": "a guess, made by putting other elements into a known structure and scaling its cell"}, "values": {"sites": {"Y1": {"Vzz_1e21_V_per_m2": 2.2, "asymmetry": 0.0}, "Y2": {"Vzz_1e21_V_per_m2": -5.94, "asymmetry": 0.0}, "Rh1": {"Vzz_1e21_V_per_m2": -4.56, "asymmetry": 0.0}, "Rh2": {"Vzz_1e21_V_per_m2": -1.78, "asymmetry": 0.6}, "Sb": {"Vzz_1e21_V_per_m2": 19.0, "asymmetry": 0.0, "Vzz_axis": "along c", "isotope": "121Sb", "quadrupole_coupling_size_MHz": 250, "highest_NQR_line_MHz": 74.9}}}, "ground_state": {"method": "r²SCAN", "program": "dft", "energy_above_hull_meV_per_atom": 173, "magnetic_order": "none"}, "notes_on_the_results": {"notes": ["By Löwdin's projections, Sb's p orbital along the axis of Vzz holds 1.03 electrons, and the two across it 1.21 each on average. These counts move charge from anions to cations, so they compare only between sites with like neighbours, and to about 0.03 electron. In our tests an imbalance of under 0.2 electron followed the gradient poorly.", "At Y1, Y2, Rh1 and Rh2, a coarser mesh of k-points may change the gradient by up to a quarter, or by 0.04 × 10²¹ V/m² where it is small."]}, "run_times": {"this_property": ["r²SCAN single point with electric field gradients (9 atoms, 2,352 k-points): 15 s on 16 vCPUs (AMD EPYC).", "r²SCAN single point with electric field gradients (9 atoms, 1,152 k-points): 23 s on 4 vCPUs (AMD EPYC).", "r²SCAN single point (9 atoms, 512 k-points): 19 s on 4 vCPUs (AMD EPYC).", "Together these used 6.8 vCPU-minutes."]}}